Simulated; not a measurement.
{"subject": "A step of wet etching: the Si–H bond of SiH(SiH₃)₂–H, attacked in water by OH⁻, with 3 further water molecules", "context": "The cluster is a free molecule that stands for one site of silicon, with no lattice to hold it. The etchant is met in TMAH, KOH and ammonia baths. Clusters and etchants are crossed systematically, so this needn't be a workable etch, and one step's rate isn't a film's etch rate.", "cluster_smiles": "[SiH3][SiH:1]([SiH3])[H:2]", "etchant_smiles": "[OH-:3]", "numbered_atoms": "1 is the centre, 2 leaves it, and 3 or an atom like it attacks. Protons on N, O, S and halogens are free to move, so the names are of the starting forms.", "total_charge": -1, "method": {"search": "A learned potential (OrbMol-v2), with a correction for the solvent that we fitted to DFT, searched at random for the complexes, intermediates and saddles, with protons passing directly or by way of the other molecules. It kept only paths on which the named etchant breaks the named bond, though a water may bind the centre too, and which leave the cluster's other bonds whole. So an attack by another of the molecules, on another bond or on a capping group may be faster. Most of that search ran on a quicker network that we taught to copy the potential, which then refined the lowest. All structures are closed shells, so no path by way of radicals, or of the solid's own electrons and holes, was searched.", "structures_and_vibrations": "B3LYP-D4 in PySCF, in a C-PCM continuum of water with SMD's radii (but at least 2 Å for metals), then converged the lowest candidates, followed each saddle downhill to both its ends by relaxations in short steps, and gave the vibrations, by differences of its forces. Its basis is def2-SVP on H to F, and def2-TZVP on heavier atoms without the main groups' f functions, with diffuse functions on N, chalcogens and halogens. Every structure, vibration and energy here is from DFT or beyond. ", "energies": "Final energies are single points by PySCF, in the def2-TZVPD basis with density fitting, in SMD's continuum of water at 25 °C, with SMD18's radii for Br and I and at least 2 Å for each metal. Elements past Kr have def2's scalar-relativistic core potentials, and there is no other relativity, no spin–orbit coupling and no counterpoise correction. The second continuum is C-PCM, with 1.2 times the van der Waals radii (1.32 Å for H, and at least 2.4 Å for metals) and no surface tensions. The values in a vacuum are on the same structures. There most ions with two or more negative charges don't bind their last electrons, which only the basis holds in. CCSD(T) is a composite estimate of its basis limit in a vacuum, with ωB97M-V's solvation energy added: Hartree–Fock in quadruple zeta, MP2's correlation extrapolated from triple and quadruple zeta (both by PySCF), and Psi4's DLPNO-CCSD(T) less its local MP2 in triple zeta, with its normal cut-offs, but for a tight one on pairs and looser ones on triples. The bases are jun-cc-pV(n+d)Z for H, B to F and Al to Cl, cc-pwCVnZ for the d block, and aug-cc-pwCVnZ less its highest diffuse shell for the heavier p block, with core potentials from Cu on. The d block's outer cores and the heavier p block's d shells are correlated, and other cores are frozen. On 14 small reactions of ours, the local approximation was 0.014 eV (0.6% of their mean size) from canonical CCSD(T) on average, and at most 0.04 eV (3%), and bound every complex a little too weakly.", "charges_and_bond_orders": "Charges, Wiberg's bond orders (both in intrinsic atomic orbitals) and frontier levels are ωB97M-V's in SMD. Atoms are numbered by their lines in that point's own structure, and angles are in degrees.", "free_energies": "A free energy adds to each method's energy the zero-point and thermal terms of a rigid rotor and harmonic oscillator, with Grimme's free-rotor entropy for soft modes, at 1 mol/L. Each state is the lowest arrangement that was found for it, with no symmetry number or entropy of conformers, so values are for one bond. Changes of conformer and of hydrogen bonds, the moves of protons away from an intermediate's centre or within the reactants' and products' complexes, and a metal's uptake of water are all taken to be fast.", "barriers_and_rates": "The barrier is the largest rise in free energy along the path, from the separate reactants, their complex, or any intermediate that is reached before that rise's top. B3LYP-D4, with estimated thermal terms, judges which minima off the path are so reached. But where such a minimum seemed deep enough to raise the barrier, and its way in lay within about 30 kJ/mol of that top, ωB97M-V at 25 °C settles it for all methods. Every method's barrier is along the path that is lowest by ωB97M-V, which needn't be its own lowest. Rates are Eyring's, with no tunnelling or recrossing. The continuum is that of pure water at 25 °C at every temperature, which is a rough stand-in for a hot or concentrated bath, and its own entropy is counted in the energy. Bringing molecules together costs a gas's entropy here, so a barrier from the separate reactants probably grows too fast with temperature, by roughly 15 kJ/mol in 100 K, and these rates give no reliable activation energy."}, "known_errors": "These calculations missed their check against measurements, in every method. On 31 measured rates of molecules in water, ωB97M-V's barriers are 13 kJ/mol (17%) off on average, which is over a hundredfold in rate. It orders 49 of 53 clearly different pairs of molecules' rates rightly, but its differences are about as far off as the measured ones are large. Against 19 etch rates of Si, Ge and their compounds, each taken as one site's barrier, it's 27 kJ/mol (30%) off, and orders only 16 of 21 clear pairs rightly, so it doesn't predict selectivities. Its 22 activation energies are 30 kJ/mol (51%) too low on average. No molecule tested an oxidation, fluoride's attack on Si, or any bond of Si or Ge but Si–O, and nothing tested HfO₂, ZrO₂, a low-k film or any III–V compound but AlN. For Si–Si and Si–H bonds, ωB97M-V's barriers are 4 kJ/mol (5%) off on average against five etch rates of silicon, in baths with no oxidant. Water's own path also runs in such a bath, so a barrier above water's doesn't mean that this etchant slows the step. In our own tests, three new searches in place of the one, with an earlier and less thorough way of following them up, moved 102 barriers by 4 kJ/mol (6%) on average, 13 of them by over 10, and by at most 26. Converging and vibrating the structures again in a triple-zeta basis on every atom moved 21 smaller cases' barriers by 1.2 kJ/mol (1.4%) on average, and by at most 4. The forces leave out the grid's response. Adding it, on a finer grid, moved 34 structures' free energies by 0.3 kJ/mol on average (0.4% of a typical barrier), and by at most 3.", "separate_reactants": {"about": "The zero of every level is the cluster alone at 1 mol/L, and the etchant together with its waters at 1 mol/L, each in the continuum.", "cluster": {"centre": "Si2", "centre's_charge": 0.2, "centre's_neighbours": [{"atoms": "Si2–H7", "group": "H, which leaves", "length_ang": 1.489, "bond_order": 0.96, "charge": -0.11}, {"atoms": "Si2–Si1", "group": "SiH₃", "length_ang": 2.347, "bond_order": 1.01, "charge": 0.4, "angle_from_the_leaving_atom": 110}, {"atoms": "Si2–Si3", "group": "SiH₃", "length_ang": 2.348, "bond_order": 1.01, "charge": 0.4, "angle_from_the_leaving_atom": 110}, {"atoms": "Si2–H8", "group": "H", "length_ang": 1.489, "bond_order": 0.96, "charge": -0.11, "angle_from_the_leaving_atom": 108}], "highest_filled_eV": -9.796, "lowest_empty_eV": 1.121}, "etchant_with_its_waters": {"molecules": "OH⁻ + 3 H₂O", "highest_filled_eV": -9.85}}, "mechanism": "associative: the centre takes a new group, and the bond breaks afterwards", "lowest_path_found": [{"point": "the reactants' complex", "molecules": "Si₃H₈ + OH⁻ + 3 H₂O", "free_energy_at_25_C_kJ_per_mol": {"ωB97M-V": 30.4, "PBE0-D3(BJ)": 31.0, "r²SCAN-D4": 29.4, "LC-ωPBE-D3(BJ)": 30.5, "CCSD(T)": 32.3, "ωB97M-V in C-PCM": 36.9}, "energy_without_thermal_terms_by_ωB97M-V_kJ_per_mol": -21.0, "centre": "Si2", "centre's_charge": 0.19, "centre's_neighbours": [{"atoms": "Si2–H4", "group": "H, which leaves", "length_ang": 1.487, "bond_order": 0.96, "charge": -0.12}, {"atoms": "Si2–Si1", "group": "SiH₃", "length_ang": 2.347, "bond_order": 1.01, "charge": 0.4, "angle_from_the_leaving_atom": 111}, {"atoms": "Si2–Si3", "group": "SiH₃", "length_ang": 2.347, "bond_order": 1.01, "charge": 0.4, "angle_from_the_leaving_atom": 111}, {"atoms": "Si2–H12", "group": "H", "length_ang": 1.49, "bond_order": 0.96, "charge": -0.11, "angle_from_the_leaving_atom": 108}]}, {"point": "saddle 1", "what": "Between the two ends of its descents, Si2–O6 forms.", "unstable_mode_per_cm": "90i", "that_mode_mostly_changes": ["Si2–O6"], "free_energy_at_25_C_kJ_per_mol": {"ωB97M-V": 45.0, "PBE0-D3(BJ)": 49.6, "r²SCAN-D4": 45.8, "LC-ωPBE-D3(BJ)": 52.9, "CCSD(T)": 51.9, "ωB97M-V in C-PCM": 38.6}, "energy_without_thermal_terms_by_ωB97M-V_kJ_per_mol": -22.5, "centre": "Si2", "centre's_charge": 0.31, "centre's_neighbours": [{"atoms": "Si2–H4", "group": "H, which leaves", "length_ang": 1.488, "bond_order": 0.93, "charge": -0.14}, {"atoms": "Si2–Si1", "group": "SiH₃", "length_ang": 2.342, "bond_order": 0.99, "charge": 0.37, "angle_from_the_leaving_atom": 119}, {"atoms": "Si2–Si3", "group": "SiH₃", "length_ang": 2.342, "bond_order": 0.99, "charge": 0.37, "angle_from_the_leaving_atom": 119}, {"atoms": "Si2–O6", "group": "OH", "length_ang": 2.202, "bond_order": 0.2, "charge": -0.9, "hydrogen_bonds_accepted": 2, "angle_from_the_leaving_atom": 79}, {"atoms": "Si2–H12", "group": "H", "length_ang": 1.543, "bond_order": 0.82, "charge": -0.25, "angle_from_the_leaving_atom": 97}]}, {"point": "intermediate 1", "what": "an adduct", "molecules": "Si₃H₉O⁻ + 3 H₂O", "free_energy_at_25_C_kJ_per_mol": {"ωB97M-V": 34.9, "PBE0-D3(BJ)": 38.6, "r²SCAN-D4": 36.0, "LC-ωPBE-D3(BJ)": 43.8, "CCSD(T)": 40.9, "ωB97M-V in C-PCM": 27.2}, "energy_without_thermal_terms_by_ωB97M-V_kJ_per_mol": -30.8, "centre": "Si2", "centre's_charge": 0.4, "centre's_neighbours": [{"atoms": "Si2–H4", "group": "H, which leaves", "length_ang": 1.497, "bond_order": 0.9, "charge": -0.17}, {"atoms": "Si2–Si1", "group": "SiH₃", "length_ang": 2.349, "bond_order": 0.96, "charge": 0.34, "angle_from_the_leaving_atom": 121}, {"atoms": "Si2–Si3", "group": "SiH₃", "length_ang": 2.349, "bond_order": 0.96, "charge": 0.34, "angle_from_the_leaving_atom": 121}, {"atoms": "Si2–O6", "group": "OH", "length_ang": 1.91, "bond_order": 0.35, "charge": -0.88, "hydrogen_bonds_accepted": 2, "angle_from_the_leaving_atom": 85}, {"atoms": "Si2–H12", "group": "H", "length_ang": 1.593, "bond_order": 0.73, "charge": -0.29, "angle_from_the_leaving_atom": 91}]}, {"point": "saddle 2", "what": "Between the two ends of its descents, Si2–H4 breaks.", "unstable_mode_per_cm": "138i", "that_mode_mostly_changes": ["Si2–H4"], "free_energy_at_25_C_kJ_per_mol": {"ωB97M-V": 65.7, "PBE0-D3(BJ)": 66.0, "r²SCAN-D4": 63.6, "LC-ωPBE-D3(BJ)": 73.6, "CCSD(T)": 76.2, "ωB97M-V in C-PCM": 65.9}, "energy_without_thermal_terms_by_ωB97M-V_kJ_per_mol": 6.9, "centre": "Si2", "centre's_charge": 0.66, "centre's_neighbours": [{"atoms": "Si2–H4", "group": "H, which leaves", "length_ang": 2.543, "bond_order": 0.1, "charge": -0.48}, {"atoms": "Si2–Si1", "group": "SiH₃", "length_ang": 2.35, "bond_order": 0.96, "charge": 0.34, "angle_from_the_leaving_atom": 77}, {"atoms": "Si2–Si3", "group": "SiH₃", "length_ang": 2.349, "bond_order": 0.96, "charge": 0.34, "angle_from_the_leaving_atom": 76}, {"atoms": "Si2–O5", "group": "OH", "length_ang": 1.682, "bond_order": 0.72, "charge": -0.92, "hydrogen_bonds_accepted": 0, "angle_from_the_leaving_atom": 70}, {"atoms": "Si2–H12", "group": "H", "length_ang": 1.496, "bond_order": 0.88, "charge": -0.17, "angle_from_the_leaving_atom": 171}]}, {"point": "intermediate 2", "what": "an intermediate with the bond broken and a new group on the centre", "molecules": "Si₃H₈O + H⁻ + 3 H₂O", "free_energy_at_25_C_kJ_per_mol": {"ωB97M-V": 59.5, "PBE0-D3(BJ)": 55.4, "r²SCAN-D4": 50.3, "LC-ωPBE-D3(BJ)": 65.9, "CCSD(T)": 67.5, "ωB97M-V in C-PCM": 58.3}, "energy_without_thermal_terms_by_ωB97M-V_kJ_per_mol": 5.0, "centre": "Si2", "centre's_charge": 0.7, "centre's_neighbours": [{"atoms": "Si2–H4", "group": "H, which leaves", "length_ang": 3.449, "bond_order": 0, "charge": -0.51}, {"atoms": "Si2–Si1", "group": "SiH₃", "length_ang": 2.357, "bond_order": 0.95, "charge": 0.33, "angle_from_the_leaving_atom": 101}, {"atoms": "Si2–Si3", "group": "SiH₃", "length_ang": 2.358, "bond_order": 0.95, "charge": 0.32, "angle_from_the_leaving_atom": 86}, {"atoms": "Si2–O5", "group": "OH", "length_ang": 1.653, "bond_order": 0.79, "charge": -0.96, "hydrogen_bonds_accepted": 0, "angle_from_the_leaving_atom": 37}, {"atoms": "Si2–H12", "group": "H", "length_ang": 1.491, "bond_order": 0.92, "charge": -0.15, "angle_from_the_leaving_atom": 142}]}, {"point": "saddle 3", "what": "Between the two ends of its descents, H16 moves from O5 to H4.", "unstable_mode_per_cm": "663i", "that_mode_mostly_changes": ["H4–H16", "O5–H16"], "free_energy_at_25_C_kJ_per_mol": {"ωB97M-V": 56.2, "PBE0-D3(BJ)": 53.2, "r²SCAN-D4": 44.1, "LC-ωPBE-D3(BJ)": 63.0, "CCSD(T)": 62.4, "ωB97M-V in C-PCM": 55.7}, "energy_without_thermal_terms_by_ωB97M-V_kJ_per_mol": 8.9, "note": "By ωB97M-V, with the thermal terms, it lies under a neighbouring minimum, and so is no barrier from that side.", "centre": "Si2", "centre's_charge": 0.7, "centre's_neighbours": [{"atoms": "Si2–H4", "group": "H, which leaves", "length_ang": 3.367, "bond_order": 0, "charge": -0.46}, {"atoms": "Si2–Si1", "group": "SiH₃", "length_ang": 2.356, "bond_order": 0.95, "charge": 0.33, "angle_from_the_leaving_atom": 114}, {"atoms": "Si2–Si3", "group": "SiH₃", "length_ang": 2.358, "bond_order": 0.96, "charge": 0.33, "angle_from_the_leaving_atom": 78}, {"atoms": "Si2–O5", "group": "OH", "length_ang": 1.647, "bond_order": 0.8, "charge": -0.95, "hydrogen_bonds_accepted": 1, "angle_from_the_leaving_atom": 37}, {"atoms": "Si2–H12", "group": "H", "length_ang": 1.494, "bond_order": 0.9, "charge": -0.16, "angle_from_the_leaving_atom": 134}], "other_changing_bonds": [{"atoms": "H4–H16", "length_ang": 1.144, "bond_order": 0.36}, {"atoms": "O5–H16", "length_ang": 1.123, "bond_order": 0.51}]}, {"point": "the products' complex", "molecules": "Si₃H₇O⁻ + H₂ + 3 H₂O", "free_energy_at_25_C_kJ_per_mol": {"ωB97M-V": -58.3, "PBE0-D3(BJ)": -50.2, "r²SCAN-D4": -61.5, "LC-ωPBE-D3(BJ)": -52.3, "CCSD(T)": -60.4, "ωB97M-V in C-PCM": -59.0}, "energy_without_thermal_terms_by_ωB97M-V_kJ_per_mol": -89.3, "centre": "Si2", "centre's_charge": 0.72, "centre's_neighbours": [{"atoms": "Si2–H4", "group": "H₂, which leaves", "length_ang": 4.409, "bond_order": 0, "charge": 0.01}, {"atoms": "Si2–Si1", "group": "SiH₃", "length_ang": 2.363, "bond_order": 0.93, "charge": 0.3}, {"atoms": "Si2–Si3", "group": "SiH₃", "length_ang": 2.362, "bond_order": 0.94, "charge": 0.3}, {"atoms": "Si2–O5", "group": "O", "length_ang": 1.618, "bond_order": 0.9, "charge": -1.03, "hydrogen_bonds_accepted": 3}, {"atoms": "Si2–H12", "group": "H", "length_ang": 1.502, "bond_order": 0.88, "charge": -0.18}]}], "barrier": {"at_25_C_kJ_per_mol": {"ωB97M-V": 65.7, "PBE0-D3(BJ)": 66.0, "r²SCAN-D4": 63.6, "LC-ωPBE-D3(BJ)": 73.6, "CCSD(T)": 76.2, "ωB97M-V in C-PCM": 65.9}, "range_over_the_methods_kJ_per_mol": 12.6, "that_range_as_percent_of_ωB97M-V's_barrier": 19, "by_ωB97M-V_it_runs": "from the separate reactants to saddle 2", "its_parts_by_ωB97M-V_kJ_per_mol": {"energy_in_a_vacuum": -50.0, "the_continuum": 56.9, "zero_point_energy": 5.5, "thermal_enthalpy": -2.5, "minus_T_times_entropy": 55.8}, "the_same_rise_by_the_structures'_B3LYP-D4_kJ_per_mol": 90.2}, "rates": [{"celsius": 25, "barrier_by_ωB97M-V_kJ_per_mol": 65.7, "log10_of_the_rate_per_second_with_1_mol_per_L_of_etchant": {"ωB97M-V": 1.3, "PBE0-D3(BJ)": 1.2, "r²SCAN-D4": 1.6, "LC-ωPBE-D3(BJ)": -0.1, "CCSD(T)": -0.5, "ωB97M-V in C-PCM": 1.2}, "log10_of_the_dilute_rate_constant_from_the_separate_reactants_by_ωB97M-V_L_per_mol_s": 1.3}, {"celsius": 80, "barrier_by_ωB97M-V_kJ_per_mol": 75.7, "log10_of_the_rate_per_second_with_1_mol_per_L_of_etchant": {"ωB97M-V": 1.7, "PBE0-D3(BJ)": 1.6, "r²SCAN-D4": 2.0, "LC-ωPBE-D3(BJ)": 0.5, "CCSD(T)": 0.1, "ωB97M-V in C-PCM": 1.6}}], "another_path": {"mechanism": "associative: the centre takes a new group, and the bond breaks afterwards", "points": ["the reactants' complex", "saddle 1", "intermediate 1", {"point": "saddle 4", "what": "Between the two ends of its descents, Si2–H4 breaks and H21 moves from O5 to H4.", "unstable_mode_per_cm": "696i", "that_mode_mostly_changes": ["O5–H21", "H4–H21"], "free_energy_at_25_C_kJ_per_mol": {"ωB97M-V": 68.8, "PBE0-D3(BJ)": 62.8, "r²SCAN-D4": 56.3, "LC-ωPBE-D3(BJ)": 71.6, "CCSD(T)": 79.4, "ωB97M-V in C-PCM": 69.1}, "energy_without_thermal_terms_by_ωB97M-V_kJ_per_mol": 21.5, "centre": "Si2", "centre's_charge": 0.63, "centre's_neighbours": [{"atoms": "Si2–H4", "group": "H₂, which leaves", "length_ang": 2.105, "bond_order": 0.18, "charge": -0.29}, {"atoms": "Si2–Si1", "group": "SiH₃", "length_ang": 2.342, "bond_order": 0.96, "charge": 0.34, "angle_from_the_leaving_atom": 72}, {"atoms": "Si2–Si3", "group": "SiH₃", "length_ang": 2.342, "bond_order": 0.96, "charge": 0.34, "angle_from_the_leaving_atom": 72}, {"atoms": "Si2–O6", "group": "OH", "length_ang": 1.714, "bond_order": 0.63, "charge": -0.94, "hydrogen_bonds_accepted": 0, "angle_from_the_leaving_atom": 179}, {"atoms": "Si2–H12", "group": "H", "length_ang": 1.481, "bond_order": 0.92, "charge": -0.15, "angle_from_the_leaving_atom": 81}], "other_changing_bonds": [{"atoms": "H4–H21", "length_ang": 0.985, "bond_order": 0.49}, {"atoms": "O5–H21", "length_ang": 1.282, "bond_order": 0.38}]}, "the products' complex"], "barrier_at_25_C_kJ_per_mol": {"ωB97M-V": 68.8, "PBE0-D3(BJ)": 62.8, "r²SCAN-D4": 56.3, "LC-ωPBE-D3(BJ)": 71.6, "CCSD(T)": 79.4, "ωB97M-V in C-PCM": 69.1}}, "net_reaction": {"about": "That bond's reaction with the neutral reagent, between separate molecules in the continuum with no explicit water, each at 1 mol/L but for water, which is pure. Against eight measured equilibria, ωB97M-V's net reactions are 28 kJ/mol (109%) too favourable for the four in which HF replaces a borate's OH, and 6 (47%) off on average for the rest.", "smiles": "O + [SiH3][SiH2][SiH3] >> O[SiH]([SiH3])[SiH3] + [H][H]", "free_energy_at_25_C_kJ_per_mol": {"ωB97M-V": -41.3, "PBE0-D3(BJ)": -34.7, "r²SCAN-D4": -45.9, "LC-ωPBE-D3(BJ)": -37.4, "CCSD(T)": -39.3, "ωB97M-V in C-PCM": -48.6}, "energy_without_thermal_terms_by_ωB97M-V_kJ_per_mol": -28.4}, "starts_in_the_search": 8475, "series": ["Si–H, with H or SiH₃ on the centre, in which what changes is the number of SiH₃ groups on the centre", "MH–H with two M′H₃ groups, in which what changes is the elements M and M′", "SiH(SiH₃)₂–H with each etchant"], "structures_ang": {"the separate cluster": ["Si 0.111 -1.782 0.814", "Si -0.860 0.305 0.353", "Si 0.521 1.559 -1.073", "H 0.327 -2.533 -0.451", "H 1.427 -1.596 1.481", "H -0.759 -2.597 1.703", "H -2.189 0.105 -0.289", "H -1.071 1.049 1.626", "H -0.070 2.893 -1.359", "H 0.709 0.839 -2.360", "H 1.854 1.757 -0.445"], "the reactants' complex": ["Si -0.649 1.440 2.344", "Si 1.331 0.361 1.693", "Si 0.999 -1.961 1.598", "H 1.797 0.875 0.378", "O -0.953 -0.052 -1.456", "O -2.507 -0.682 -3.450", "O 1.356 -1.098 -2.053", "O -0.361 2.478 -1.281", "H -0.517 2.918 2.260", "H -1.788 1.011 1.493", "H -0.960 1.079 3.754", "H 2.393 0.655 2.696", "H 0.765 -2.476 2.974", "H -0.190 -2.291 0.772", "H 2.184 -2.660 1.035", "H -1.293 -0.398 -0.619", "H -1.904 -0.459 -2.659", "H -2.127 -1.485 -3.834", "H 0.459 -0.695 -1.787", "H 2.014 -0.549 -1.603", "H -0.593 1.487 -1.320", "H 0.543 2.503 -0.937"], "saddle 1": ["Si 1.959 -1.885 0.564", "Si 1.128 0.272 0.937", "Si -0.388 0.518 2.705", "H 1.066 1.227 -0.202", "O -2.282 1.487 -0.612", "O -0.632 -0.488 -0.146", "O -1.076 1.730 -3.132", "O -0.030 -0.828 -2.669", "H 0.975 -2.935 0.952", "H 2.271 -2.105 -0.878", "H 3.215 -2.176 1.317", "H 2.372 0.881 1.617", "H -1.188 -0.720 2.927", "H -1.364 1.614 2.436", "H 0.266 0.844 4.006", "H -2.084 2.171 0.044", "H -1.055 -1.261 0.258", "H -1.669 0.713 -0.378", "H -0.636 0.851 -3.087", "H -1.539 1.780 -2.265", "H 0.932 -0.938 -2.714", "H -0.241 -0.751 -1.680"], "intermediate 1": ["Si 2.066 -1.896 0.665", "Si 0.914 0.145 0.829", "Si -0.300 0.534 2.802", "H 1.049 1.200 -0.224", "O -2.333 1.550 -0.614", "O -0.600 -0.440 -0.179", "O -1.595 1.430 -3.337", "O -0.004 -0.828 -2.756", "H 1.316 -3.071 0.124", "H 3.276 -1.751 -0.201", "H 2.575 -2.303 2.009", "H 2.188 0.700 1.607", "H -1.705 0.025 2.860", "H -0.388 2.000 3.086", "H 0.414 -0.064 3.970", "H -1.969 2.325 -0.160", "H -1.045 -1.213 0.201", "H -1.699 0.806 -0.401", "H -1.000 0.653 -3.247", "H -1.905 1.577 -2.416", "H 0.945 -0.651 -2.839", "H -0.200 -0.726 -1.780"], "saddle 2": ["Si -1.415 2.060 -1.440", "Si -0.392 0.067 -2.149", "Si -1.023 -1.708 -0.746", "H 0.778 0.562 0.054", "O 1.266 0.207 -2.390", "O 2.471 -1.030 0.975", "O -0.264 1.147 2.224", "O 1.072 -1.013 3.420", "H -2.473 2.519 -2.390", "H -0.423 3.166 -1.335", "H -2.068 1.891 -0.115", "H -0.853 -0.239 -3.539", "H -2.031 -2.600 -1.397", "H 0.148 -2.562 -0.405", "H -1.631 -1.218 0.518", "H 1.639 0.408 -1.504", "H 2.339 -1.849 0.473", "H 1.797 -0.387 0.581", "H 0.142 0.928 1.322", "H -1.219 1.065 2.079", "H 0.503 -0.263 3.136", "H 1.639 -1.149 2.629"], "intermediate 2": ["Si -1.873 1.977 -1.652", "Si -0.337 0.234 -2.050", "Si -1.004 -1.635 -0.777", "H 1.948 0.800 0.471", "O 1.226 0.693 -1.770", "O 2.442 -1.552 1.166", "O 0.119 1.297 2.096", "O 0.523 -1.264 3.215", "H -3.250 1.552 -2.029", "H -1.539 3.206 -2.424", "H -1.889 2.339 -0.207", "H -0.432 -0.139 -3.490", "H -2.250 -2.208 -1.359", "H 0.038 -2.699 -0.773", "H -1.290 -1.265 0.633", "H 1.541 0.745 -0.777", "H 2.173 -2.128 0.434", "H 2.257 -0.619 0.837", "H 0.836 1.126 1.411", "H -0.692 1.415 1.577", "H 0.255 -0.367 2.919", "H 1.199 -1.509 2.545"], "saddle 3": ["Si 1.881 -1.943 0.516", "Si 0.829 -0.122 1.578", "Si 1.977 1.855 0.998", "H -1.425 1.456 -0.363", "O -0.773 -0.047 1.204", "O -3.399 0.167 -1.360", "O 0.000 0.601 -2.333", "O -2.213 -2.060 -0.035", "H 1.860 -1.784 -0.963", "H 3.305 -2.049 0.943", "H 1.210 -3.232 0.843", "H 0.994 -0.306 3.051", "H 2.080 2.023 -0.477", "H 3.364 1.796 1.541", "H 1.320 3.070 1.552", "H -1.093 0.704 0.432", "H -2.653 0.712 -0.988", "H -3.281 0.222 -2.321", "H 0.909 0.873 -2.138", "H -0.527 0.948 -1.567", "H -2.719 -1.437 -0.599", "H -1.646 -1.446 0.486"], "the products' complex": ["Si 1.242 -0.439 -2.220", "Si 1.037 0.685 -0.152", "Si -0.287 2.597 -0.569", "H -2.982 -1.000 -0.821", "O 0.438 -0.253 1.021", "O -0.405 -2.662 0.289", "O -1.954 0.406 1.960", "O 1.898 -0.866 3.137", "H 2.096 -1.658 -2.130", "H -0.083 -0.868 -2.750", "H 1.855 0.453 -3.248", "H 2.412 1.202 0.164", "H -0.468 3.446 0.643", "H 0.337 3.455 -1.619", "H -1.646 2.229 -1.055", "H -0.085 -1.754 0.568", "H -2.388 -0.576 -1.041", "H -1.214 -2.482 -0.212", "H -2.556 0.186 1.234", "H -1.049 0.155 1.611", "H 2.442 -1.620 2.870", "H 1.359 -0.638 2.321"], "saddle 4": ["Si 0.949 -0.929 -2.182", "Si -0.099 -1.408 -0.144", "Si 1.382 -1.337 1.668", "H 0.709 0.532 -0.034", "O -0.662 2.300 0.329", "O -0.777 -2.981 -0.229", "O -2.071 2.106 -1.945", "O -1.559 1.591 2.755", "H 2.375 -0.557 -1.975", "H 0.282 0.201 -2.888", "H 0.942 -2.082 -3.136", "H -1.348 -0.642 0.077", "H 0.910 -0.399 2.726", "H 1.558 -2.664 2.335", "H 2.735 -0.892 1.238", "H -0.064 3.064 0.347", "H -0.156 -3.710 -0.375", "H -1.540 2.205 -1.103", "H -1.539 1.510 -2.493", "H -0.936 0.908 3.044", "H 0.123 1.308 0.124", "H -1.214 1.877 1.861"]}, "run_times": ["search by a learned potential (OrbMol-v2) plus a model of solvation, 4 runs (11 to 22 atoms): 17 to 1,687 s each on 16 vCPUs (AMD EPYC).", "convergence of saddles, with the descents to their ends, by B3LYP-D4 in C-PCM water, in PySCF, 4 runs (22 atoms): 295 to 725 s each on 8 vCPUs (AMD EPYC, Intel Xeon).", "relaxation of the lowest candidates by B3LYP-D4 in C-PCM water, in PySCF, 5 runs (22 atoms): 29 to 375 s each on 8 vCPUs (AMD EPYC, Intel Xeon).", "vibrations by B3LYP-D4 in C-PCM water, in PySCF, 8 runs (22 atoms): 354 to 689 s each on 16 vCPUs (AMD EPYC, Intel Xeon).", "relaxation of the lowest candidates by B3LYP-D4 in C-PCM water, in PySCF, 5 runs (2 to 12 atoms): 12 to 125 s each on 4 vCPUs (AMD EPYC).", "vibrations by B3LYP-D4 in C-PCM water, in PySCF, 5 runs (2 to 12 atoms): 4 to 205 s each on 4 vCPUs (AMD EPYC).", "search by a learned potential (OrbMol-v2) plus a model of solvation, 2 runs (2 to 3 atoms): 10 to 13 s each on 4 vCPUs (AMD EPYC).", "def2-TZVPD single points in PySCF, in four functionals in SMD water, and in ωB97M-V also in C-PCM and a vacuum, 13 runs (2 to 22 atoms): 5 to 440 s each on 4 vCPUs (AMD EPYC)."]}